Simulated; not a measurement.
{"formula": "ZnBe3Te4", "space_group": "P-43m", "property": "point defect", "of": {"defect": "Te vacancy"}, "method": {"name": "DD-RSH-CAM supercell at one k-point, with the atoms held where r²SCAN left them after a search in PBEsol, and corrected for its size", "program": "VASP 6.6.1, with our DFT code for the band gap and the permittivities, and pydefect 0.10.1 for the correction", "known_error": "Seven anion vacancies' levels were 0.2 eV from measured ones on average."}, "notes": ["VASP then ran DD-RSH-CAM on seven of the defect's structures and on the perfect cell, with the atoms held. Those are the states that were stable in r²SCAN or might become so, and the hybrid hasn't tested any other charge. The valence-band top is the perfect cell's highest level, moved by r²SCAN's step from its k-point to the true top, and the gap of 3.0 eV is DD-RSH-CAM's by our DFT code. These values leave out spin–orbit coupling, which narrows the ground state's gap by 0.28 eV. DD-RSH-CAM's share of exact exchange falls from 100% at short range to 14% at long range, which is the inverse of the crystal's electronic permittivity, and is half way between at 0.4 Å.", "A charge more negative than −2 would be unusual for this defect, and isn't counted.", "The remaining notes are on the crystal's structure and ground state.", "The gap in r²SCAN is typically 20 to 30% too narrow, by our tests.", "With spin–orbit coupling a gap in r²SCAN is usually too narrow, so it needn't be nearer the real one than the gap without."], "caution": "Some of these results are doubtful; see the notes after them.", "structure": {"cell": {"a": 5.777}, "sites": [["Zn", "1a", 0, 0, 0], ["Be", "3c", 0, 0.5, 0.5], ["Te", "4e", 0.2595, 0.2595, 0.2595]], "relaxed_in": "r²SCAN", "starting_structure": "a calculated one, made by putting other elements into a structure from the Materials Project or the Crystallography Open Database and relaxing it with the learned potential PET-OMat"}, "values": {"host_band_gap_eV": 3.01, "stable_charges": [2, 0, -1, -2], "further_charges_may_be_stable": true, "transition_levels": [{"charges": "+2/0", "above_valence_band_eV": 1.17, "below_conduction_band_eV": 1.84}, {"charges": "0/-1", "above_valence_band_eV": 2.03, "below_conduction_band_eV": 0.98}, {"charges": "-1/-2", "above_valence_band_eV": 2.56, "below_conduction_band_eV": 0.45}]}, "ground_state": {"method": "r²SCAN", "program": "our DFT code", "energy_above_hull_meV_per_atom": 17, "magnetic_order": "none"}, "notes_on_the_results": {"notes": ["Charges from +2 to −4 were calculated, in a supercell of 48 atoms whose images lie 10.0 Å apart. There, at one mean-value k-point, away from Γ, VASP relaxed 22 defect structures with PBEsol, and then, with r²SCAN, the best at each charge that the defect held. A relaxation stops, often at its first step in the second functional, once it is predicted to gain under 4 meV more in the first or 8 meV in the second, and that gain is counted. One that runs out of steps may have up to 50 meV left. The size correction (after Kumagai and Oba) uses a static permittivity of 8.8.", "As the Fermi level rises through the gap, the defect's charge seems to go from +2 to 0, then −1, then −2, then −3. (+2/0) lies 1.17 eV above the valence-band top and 1.84 eV below the conduction-band bottom. It takes more than one electron at once (negative U), and there the charge +1 lies 0.23 eV higher. (0/−1) lies 2.03 eV above the valence-band top and 0.98 eV below the conduction-band bottom. (−1/−2) lies 2.56 eV above the valence-band top and 0.45 eV below the conduction-band bottom. (−2/−3) isn't settled, and came out 2.96 eV above the valence-band top and 0.05 eV below the conduction-band bottom.", "Counting from the valence-band top, the study from r²SCAN's energies, in HSE06's gap of 2.7 eV, has (+2/0) at 0.95 eV; (0/−1) at 1.71 eV; (−1/−2) at 2.24 eV. That puts (+2/0) 1.76 eV, (0/−1) 1.00 eV and (−1/−2) 0.47 eV below HSE06's conduction-band bottom.", "At a charge of +2, its 3 nearest Be (at first 2.47 Å away) move about 0.6 Å outwards, and its nearest Zn (at first 2.60 Å away) moves about 0.45 Å outwards. At a charge of 0, one Zn atom nearby moves 1.4 Å towards the site, and then has 1 Be at 2.38 Å and 2 Te at 2.88 Å. At a charge of −1, with one unpaired electron and 75% of the atoms' spin on two Be and one Zn, one Zn atom nearby moves 2.6 Å, into the empty site, and then has 2 Be at 2.35 Å. At a charge of −2, one Zn atom nearby moves 2.7 Å, into the empty site, and then has 3 Be at 2.21 to 2.40 Å. At a charge of −3, with one unpaired electron and 64% of the atoms' spin on three Be, one Zn atom nearby moves 2.8 Å, into the empty site, and then has 3 Be at 2.23 to 2.45 Å.", "That near the conduction-band bottom, and at so high a charge, (−2/−3) may not lie in the gap at all, given the error of the correction for the cell's size. At a charge of −3 the defect has more electrons than its kind usually holds. The extra electrons may be trapped on the host's atoms beside it, and no run shows whether they would be lower if trapped far away.", "At a charge of −2 and −3 it has in effect become Zn on Te's site beside a vacancy of Zn. No barrier to that change was calculated, so a plain vacancy may persist, with other levels. Only the nearest neighbours are listed, so longer bonds may be left out.", "The study in r²SCAN has these doubts, which the hybrid hasn't tested. With the Fermi level at the conduction-band bottom, Zn on Te's site and a distant vacancy of Zn together cost 1.0 eV less, so there this vacancy may turn into such a pair."]}, "run_times": {"this_property": ["Our DFT code, r²SCAN DFPT permittivity and Born charges with their ground state (8 atoms, 5×5×5 k-mesh, further k-points of its own for the field's response): 22 s on 4 vCPUs (AMD EPYC).", "Our DFT code, RPA@r²SCAN dielectric matrix at one q-point with its ground state (8 atoms, 4 k-points, 804 empty bands, 150 eV screening cutoff): 13 s on 16 vCPUs (AMD EPYC).", "Our DFT code, DD-RSH-CAM single point (8 atoms, 54 k-points): 21 s on 16 vCPUs (AMD EPYC).", "Our DFT code, r²SCAN single point (8 atoms, 54 k-points): 6 s on 4 vCPUs (AMD EPYC).", "Our DFT code, HSE06 single point (8 atoms, 54 k-points): 15 s on 16 vCPUs (AMD EPYC).", "Our DFT code, r²SCAN single point with band energies (8 atoms, 5×5×5 k-mesh, bands at 4 k-points): 8 s on 4 vCPUs (AMD EPYC).", "Our DFT code, r²SCAN DFPT Γ-point phonons, permittivity and Born charges with their ground state (8 atoms, 5×5×5 k-mesh, further k-points of its own for the field's response): 18 s on 16 vCPUs (AMD EPYC).", "pydefect, finite-size charge corrections, 30 runs: 2 to 3 s each on 4 vCPUs, summing to 73 s.", "Its runs, timed or not, include those on the perfect crystal, and the semilocal search for the defect's structures."]}}